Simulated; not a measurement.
{"formula": "Al2V2O7", "space_group": "C2/c", "property": "lattice thermal conductivity", "of": {"temperature_K": 300}, "method": {"name": "the phonons' Boltzmann equation with three-phonon, four-phonon and isotope scattering but none by spins, and wave-like tunnelling between branches, on forces from r²SCAN+U", "program": "The DFT code, phono3py 4.13 and FourPhonon 1.3, with our own scripts for the force constants", "known_error": "In our test of r²SCAN near 300 K on 44 crystals that are bonded in three dimensions, it lay typically 13% above single crystals' measured values and 50% above polycrystals', and one in ten was off by a factor of 2. None of those was a metal or a magnet, or held hydrogen."}, "notes": ["The crystal is taken as perfectly ordered, and any mixing of its elements on one kind of site, as in a solid solution, would usually lower the conductivity, and greatly if their masses differ widely.", "The conductivity is a mean over directions, for the perfect lattice as it is at 0 K, whether or not that survives to this temperature.", "The force constants were fitted to the forces in 68 randomly displaced supercells, with Born charges found by perturbation theory with PBEsol+U, on the crystal as relaxed in that, with a U of 2.4 eV on V.", "The forces are those of the ferromagnetic state that was calculated, at 0 K. Heat that the spins carry is left out, and so is their scattering of phonons. That scattering would lower the lattice's part, above all where the spins are disordered. In our test at 300 K, MnF₂, MnO and MnTe, and NiO and Fe₂O₃ with a U, came out at 0.7 to 1.4 times their measured conductivities, but Cr₂O₃ at 3.4 times.", "The strongest bonds set the cubic forces' share, which says little of a loosely held atom.", "The carriers' medians are weighted by the heat that each mode carries, and that of the free path needn't be the product of the other two. These medians follow whichever modes still carry the heat, so more scattering can raise them.", "Branches are counted from the lowest at each wavevector.", "The phonons' mesh has 350 wavevectors, and a listed mode's share of the heat is that of all its equivalent wavevectors together. The modes nearest Γ also stand for the longer waves that the mesh misses, so their shares, and those of the lowest frequencies, depend on the mesh.", "Tunnelling between branches is in the conductivity, and is left out of the shares of the heat and of the medians.", "The grains' walls are taken to scatter every phonon. The values by axis within one grain have the bulk crystal's tunnelling.", "An element's sites are numbered in the order in which the structure lists them.", "The heat capacity and the diffusivity too are the vibrations' alone.", "Wavevectors q are in the reciprocal axes of the conventional cell.", "The remaining notes are on the crystal's structure and ground state.", "r²SCAN+U can choose the wrong magnetic order, or give one to a crystal that really has none.", "A U can give moments to a compound with one d electron that really has none, as it does the metal SrVO₃, and VO₂, whose ions really pair."], "caution": "The crystal's structure or ground state is in some doubt; see the notes after the results.", "structure": {"cell": {"a": 6.485, "b": 8.013, "c": 10.089, "beta": 106.77}, "sites": [["Al", "8f", 0.0521, 0.1713, 0.4861], ["V", "8f", 0.2353, 0.4753, 0.1984], ["O", "4e", 0, 0.5093, 0.25], ["O", "8f", 0.0496, 0.0282, 0.6267], ["O", "8f", 0.1686, 0.2943, 0.1059], ["O", "8f", 0.2243, 0.3368, 0.5905]], "relaxed_in": "r²SCAN+U (U = 1 eV on V)", "starting_structure": "a calculated one from the Alexandria database"}, "values": {"conductivity_W_per_m_K": 4.7, "conductivity_by_axis_W_per_m_K": {"a": 4.9, "b": 4.9, "c": 4.5}, "principal_conductivities_W_per_m_K": [4.3, 4.9, 4.9], "isotopically_pure_conductivity_W_per_m_K": 4.7, "conductivity_in_100_nm_grains_W_per_m_K": 3.8, "conductivity_by_axis_within_one_100_nm_grain_W_per_m_K": {"a": 4.1, "b": 3.9, "c": 3.7}, "frequency_below_which_heat_is_carried_in_100_nm_grains_cm-1": {"50%": 118, "90%": 381}, "percent_of_heat_by_the_lowest_three_branches_in_100_nm_grains": 40, "lattice_thermal_diffusivity_mm2_per_s": 1.9, "isochoric_heat_capacity_MJ_per_m3_K": 2.52, "heat_carriers": {"median_free_path_nm": 10, "median_speed_km_per_s": 3.3, "median_lifetime_ps": 3.1, "percent_of_heat_capacity_that_carries_half_the_heat": 1.3}, "frequency_below_which_heat_is_carried_cm-1": {"50%": 88, "90%": 342}, "percent_of_heat_by_frequency_cm-1": {"0 to 50": 26, "50 to 100": 28, "100 to 150": 16, "150 to 200": 8, "200 to 250": 6, "250 to 300": 4, "300 to 350": 3, "350 to 400": 3, "400 to 450": 1, "450 to 500": 1, "over 500": 4}, "percent_of_heat_by_branch": {"1": 13, "2": 24, "3": 15, "4": 5, "5": 4, "6": 3, "7 to 66": 36}, "modes_that_carry_the_most_heat": [{"branch": 2, "at": "q = (0, 1/5, 1/5)", "equivalent_wavevectors": 4, "frequency_cm-1": 47, "speed_km_per_s": 4.3, "lifetime_ps": 24, "percent_of_heat": 3.5}, {"branch": 2, "at": "q = (1/7, 0, 0)", "equivalent_wavevectors": 2, "frequency_cm-1": 34, "speed_km_per_s": 4.5, "lifetime_ps": 35, "percent_of_heat": 3.0}, {"branch": 2, "at": "q = (1/7, 1/5, 0)", "equivalent_wavevectors": 4, "frequency_cm-1": 43, "speed_km_per_s": 3.9, "lifetime_ps": 24, "percent_of_heat": 2.9}, {"branch": 2, "at": "q = (0, 1/5, 0)", "equivalent_wavevectors": 2, "frequency_cm-1": 39, "speed_km_per_s": 4.5, "lifetime_ps": 27, "percent_of_heat": 2.8}, {"branch": 1, "at": "q = (1/7, 0, −1/5)", "equivalent_wavevectors": 2, "frequency_cm-1": 38, "speed_km_per_s": 4.4, "lifetime_ps": 32, "percent_of_heat": 2.7}, {"branch": 3, "at": "q = (0, 0, 1/5)", "equivalent_wavevectors": 2, "frequency_cm-1": 60, "speed_km_per_s": 7.7, "lifetime_ps": 11, "percent_of_heat": 2.5}, {"branch": 3, "at": "q = (0, 1/5, 0)", "equivalent_wavevectors": 2, "frequency_cm-1": 68, "speed_km_per_s": 7.4, "lifetime_ps": 8.0, "percent_of_heat": 2.3}, {"branch": 3, "at": "q = (0, 1/5, 1/5)", "equivalent_wavevectors": 4, "frequency_cm-1": 83, "speed_km_per_s": 6.8, "lifetime_ps": 5.9, "percent_of_heat": 2.2}], "heat_capacity_weighted_anharmonic_linewidth_percent_of_frequency": 2.7, "cubic_forces_at_classical_thermal_displacements_percent_of_harmonic": 14, "four_phonon_percent_of_heat_carrying_phonons_scattering": 10, "tunnelling_percent_of_conductivity": 19}, "ground_state": {"method": "r²SCAN+U", "program": "dft", "energy_above_hull_meV_per_atom": 84, "magnetic_order": "ferromagnetic", "kind_of_order_is_decided_in_this_method": false}, "notes_on_the_results": {"notes": ["The direction of the lowest principal value lies 15° from the normal to a and b.", "The conductivity would be 11% higher without four-phonon scattering, and 1% lower in the relaxation-time approximation.", "Our own correction for the longest sound waves, which phono3py's mesh samples poorly, gives 11% of the conductivity.", "Tunnelling isn't calculated again for the mean values without four-phonon scattering, with one isotope of each element and in grains, but is held at 0.89 W/(m K).", "By the fitted force constants, the lowest optical mode at Γ is 74 cm⁻¹, moving the atoms mostly along b, with 51% of its kinetic energy on O (21% on O4 and 15% on O3), 28% on Al and 21% on V; and the lowest mode of the waves that double the cell, at q = (0, 0, 1/2), is 47 cm⁻¹, moving the atoms mostly along b, with 46% of its kinetic energy on O (15% on O3 and 15% on O4), 31% on V and 23% on Al.", "A separate calculation of its harmonic spectrum, by frozen waves, found no imaginary mode at its own wavevectors.", "The remaining notes are on the crystal's structure and ground state.", "The magnetic order is undecided, since the lowest states are too close to rank with confidence.", "The gap depends on the order: in r²SCAN+U and on the same k-points, another state, with opposed spins and no net moment, has a gap that is 0.19 eV wider."]}, "run_times": {"this_property": ["Drawing of randomly displaced supercells: 3 s on 4 vCPUs (AMD EPYC).", "r²SCAN+U single point, 74 runs (spin-polarised): from 32 s (66 atoms, 2×2×2 k-mesh) to 5.7 min (110 atoms, 2×2×2 k-mesh) on 16 vCPUs, summing to 97 min.", "PBEsol+U single point, 4 runs (22 atoms, spin-polarised): from 9 s (24 k-points, light settings) to 17 s (45 k-points) on 4 vCPUs (AMD EPYC), summing to 51 s.", "PBEsol+U single point (22 atoms, 144 k-points, spin-polarised): 17 s on 16 vCPUs (AMD EPYC).", "PBEsol+U search for the lowest filling of the orbitals, 2 runs (22 atoms, 12 k-points, spin-polarised, light settings): 8 to 39 s each on 4 vCPUs (AMD EPYC).", "PBEsol+U relaxation (22 atoms, 45 k-points, spin-polarised, 6 steps): 11 s on 16 vCPUs (AMD EPYC).", "PBEsol+U single point with band energies, 2 runs (22 atoms, 144 k-points, spin-polarised): 16 s (bands at 45 k-points) and 38 s (bands at 153 k-points) on 16 vCPUs (AMD EPYC).", "PBEsol+U DFPT permittivity and Born charges with their ground state (22 atoms, 96 k-points, 256-point k-mesh for the field's response in a reduced basis, spin-polarised): 5.2 min on 16 vCPUs (AMD EPYC).", "phono3py and FourPhonon, phonon Boltzmann transport with three-phonon scattering and randomly sampled four-phonon processes, after a fit of force constants to given forces (22 atoms, 350 three-phonon q-points): 7.4 min on 16 vCPUs (Intel Xeon).", "Together these used 30 vCPU-hours."]}}